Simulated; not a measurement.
{"formula": "NiMoO4", "space_group": "P2/c", "property": "electric field gradients and quadrupole couplings", "method": {"name": "r²SCAN+U (U = 2.4 eV on Ni and 2.7 eV on Mo)", "program": "our DFT code", "known_error": "In our tests on 74 crystals, none a known magnet or with a U, 83 quadrupole couplings lay typically 10% from the measured ones, but small ones can be far off, and in four salts with nearly degenerate d orbitals Fe's Mössbauer splittings were mostly 1.6 to 3 times too large."}, "notes": ["The gradients are for atoms at rest. Vzz is the tensor's principal value of largest size. A coupling is the size of eQVzz/h, for the isotope's tabulated quadrupole moment Q (Stone, IAEA, INDC(NDS)-0833, 2021). A site's number counts its element's sites in the structure's order.", "The gradient at Ni is less sure than the known error says. In our repeats of gradients over 0.3 × 10²¹ V/m² that passed our other checks, our DFT code's and VASP's sizes differed by over a quarter at 17 of 48 sites of Ni and 12 of 44 of Ir, against 4% of all others.", "The gradients are those of the magnetic state, whose order, uneven filling of the orbitals or slight distortion can give a site a gradient or an asymmetry that the structure's symmetry forbids. Where it makes a site's atoms differ, the largest is given. An NQR line leaves out the hyperfine field of that order, which would split it.", "The remaining notes are on the crystal's structure and ground state.", "In our tests on oxides of divalent Mn or Ni, the gap in r²SCAN with a U was mostly too narrow, by up to 1.8 eV.", "r²SCAN+U can choose the wrong magnetic order, or give one to a crystal that really has none."], "caution": "Some of these results are doubtful; see the notes after them.", "values": {"sites": {"Ni": {"Vzz_1e21_V_per_m2": -0.39, "asymmetry": 0.51, "isotope": "61Ni", "quadrupole_coupling_size_MHz": 1.53, "highest_NQR_line_MHz": 0.798}, "Mo": {"Vzz_1e21_V_per_m2": 10.1, "asymmetry": 0.88, "isotope": "95Mo", "quadrupole_coupling_size_MHz": 5.36, "highest_NQR_line_MHz": 1.44}, "O1": {"Vzz_1e21_V_per_m2": -2.49, "asymmetry": 0.51, "Vzz_axis": "at 88° to its shortest bond (to Mo)", "isotope": "17O", "quadrupole_coupling_size_MHz": 1.54, "highest_NQR_line_MHz": 0.441}, "O2": {"Vzz_1e21_V_per_m2": -4.77, "asymmetry": 0.79, "Vzz_axis": "at 66° to its shortest bond (to Mo)", "isotope": "17O", "quadrupole_coupling_size_MHz": 2.95, "highest_NQR_line_MHz": 0.809}}}, "structure": {"cell": {"a": 4.603, "b": 5.687, "c": 4.871, "beta": 90.78}, "sites": [["Ni", "2e", 0, 0.161, 0.25], ["Mo", "2f", 0.5, 0.6862, 0.25], ["O", "4g", 0.2425, 0.1219, 0.9055], ["O", "4g", 0.2798, 0.3922, 0.4341]], "relaxed_in": "r²SCAN+U (U = 2.4 eV on Ni and 2.7 eV on Mo)", "starting_structure": "a calculated one from the Materials Project"}, "ground_state": {"method": "r²SCAN+U", "program": "our DFT code", "energy_above_hull_meV_per_atom": 0, "magnetic_order": "antiferromagnetic"}, "notes_on_the_results": {"notes": ["By Löwdin's projections, O1's p orbital along the axis of Vzz holds 1.66 electrons, and the two across it 1.62 each on average; O2's p orbital along the axis of Vzz holds 1.72 electrons, and the two across it 1.62 each on average. These counts move charge from anions to cations, so they compare only between sites with like neighbours, and to about 0.03 electron. So small an imbalance says little about the gradient.", "Where the asymmetry is near 1, Vzz's sign and axis say little."]}, "run_times": {"this_property": ["Our DFT code, r²SCAN+U single point with electric field gradients (24 atoms, 150 k-points, spin-polarised): 15 s on 16 vCPUs (AMD EPYC).", "Our DFT code, r²SCAN+U single point (24 atoms, 150 k-points, spin-polarised): 18 s on 16 vCPUs (AMD EPYC).", "Together these used 8.8 vCPU-minutes."]}}